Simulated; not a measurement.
{"property": "capture of carriers at a defect's level", "host": "hafnon, HfSiO₄", "formula": "HfSiO4", "space_group": "I4_1/amd", "defect": "a vacancy of Hf", "symbol": "v_Hf", "level": "(-2/-3)", "series": ["Capture at the levels of v_Hf in hafnon, HfSiO₄", "Capture at the (-2/-3) level of v_Hf in hafnon, HfSiO₄, alone and with a neighbouring defect", "Capture at the (-2/-3) level of defects on a site of Hf in hafnon, HfSiO₄", "Capture at the (-2/-3) level of a vacancy on a cation's site, in several hosts"], "method": "Every value is calculated by DFT, and not measured, in our plane-wave PAW DFT code. Each is under its method's name: the screened hybrid HSE06; DD-r²SCAN, which is r²SCAN with a share of 1/ε∞ = 0.269 of unscreened exact exchange; the middle-range hybrid HISS; or plain r²SCAN, whose gap is too narrow. The cell has 180 sites, on r²SCAN's lattice, with one mean-value k-point and smooth cutoffs centred on 510 eV (HSE06 and HISS) and 540 eV (DD-r²SCAN and r²SCAN). Each charge's start came from a search of many sites, shapes and spins in r²SCAN and HSE06, on an earlier build. HSE06 relaxed those starts. To find two states that a downhill path joins, one charge's structure is then given the other charge and relaxed. Each method relaxed both states at those spins, and followed each along the line through the minima, with closed shells kept unpolarised. Lower electronic states were searched for at both minima's structures, and not at the other points. The points take a looser SCF tolerance than the default, which moved a test's energy by under 0.2 meV. Where the carrier leaves its orbital on the defect, the difference of the two curves is extended as a straight line. Levels have Kumagai and Oba's correction (Phys. Rev. B 89, 195205), and count from that method's own band edges. The ions beyond the cell are added, as a second vibration that a point charge displaces, to the relaxation energies, Huang–Rhys factors, light, barriers and cross-sections. Cross-sections follow Alkauskas, Yan and Van de Walle (Phys. Rev. B 90, 075202), on each method's anharmonic curves. All take HSE06's electron–phonon coupling with the bands within 26 meV of the edge, uncorrected for the cell's charge, and a point charge's Sommerfeld factor at HSE06's harmonic mean mass. That analysis is by our own code. There is no spin–orbit coupling, dispersion term, vibrational entropy or narrowing of the gap by vibrations.", "lab_check": {"result": "This kind missed most of the marks that were set before it was compared with measurements. Only its levels passed. The figures are HSE06's, mostly for Si, Ge and GaN, and no gate oxide or silicon nitride was checked.", "levels": "Passed in HSE06 and DD-r²SCAN, and missed in the other two. 55 of 57 were found, and missed by 0.13 eV on average (10% of the gap), and by up to 0.67. DD-r²SCAN's missed by 0.13, HISS's by 0.18 and r²SCAN's by 0.28. Differences within a host missed by 0.14 eV, which is 90% of their mean size, though those over 0.2 eV had the right sign in 93% of pairs. The only three in oxides (Ga₂O₃ and ZnO) were all about 0.4 eV too shallow (34 to 71% of their depth). HSE06's gaps of GaN and AlN are 8% too narrow, and the other hybrids' 5 to 16% too wide. Oxides' gaps may be further off.", "relaxation_energies": "Missed. 20 were too large by 0.17 eV on average (53% of the measured mean), as an offset and not a factor, and the other hybrids' were larger still. In GaN about 0.07 eV of that comes from how the measured ones are defined. Changes within a host were good to 28%, and those over 0.1 eV had the right sign in 96% of pairs. Ten phonon energies were 37% too low, largely as they leave out the ions beyond the cell.", "light": "Missed. All 16 energies were too low, by 0.45 eV on average (17%; DD-r²SCAN's missed by 12% and HISS's by 11%) and by up to 1.3 in ZnO, though changes over 0.2 eV within a host all had the right sign. Ten widths in GaN were within 11% on average, but their order was unreliable.", "cross_sections": "Missed badly. 30 of 44 got a value. The 16 that release under three times their relaxation energy were off by a median factor of 10, and by up to 10⁵. The other 14 were off by a median factor of about 6,000, and by up to 10¹⁰ or more, nearly all too low, as were all 7 at attractive centres.", "barriers": "Missed. The cross-sections' own had a value for only 11, which missed by 0.02 eV on average, or as much as their size. Of the 16 classical barriers on the curves, 8 were under 0.1 eV, and the rest were 0.12 to 2.3 eV. So a high barrier or a small cross-section here doesn't show that the real capture is slow."}, "known_error": "A random sample, of 69 levels of 25 defects, was repeated in HSE06 in a cell about twice as large, at one k-point. In gaps over 2 eV the levels moved by 0.3% of the gap on average, the relaxation energies by 1.5% of their mean and the barriers by 5% of theirs. In narrower gaps those were 1.3%, 7% and 27%, the last mostly in a few cases. Cross-sections typically moved under twofold, but at worst by over 10⁵ (in Ge). By the later, fuller set of those repeats, about one in nine distances between the minima, and one in seven Huang–Rhys factors, moved by 10% or more. Searching 26 crossings in all coordinates changed their barriers by about 20% of their mean, and lowered 5 by over 0.1 eV. In a small cell, VASP's HSE06 repeated 172 sums of the two relaxation energies to 0.3% of their mean in the wider gaps, and to 0.5% in the narrower. In one more it ended in another electronic state, and was 55% higher. A barrier that rests on an extended curve is rough. Searching 61 defects again, with three times the random moves, found a lower state at 7 of their 183 stable charges (4%).", "definitions": "Q is the mass-weighted distance along the straight line from the higher charge's minimum (x = 0) to the lower's (x = 1). A charge's relaxation energy is its energy at the other's structure above its own minimum. Its phonon energy is from the cell's curvature along Q about that minimum, and its Huang–Rhys factor counts the phonons in its relaxation. A barrier on the curves is the least classical energy at which the two states meet, with the carrier at its band's edge. Tunnelling or a crossing off the line can make a real activation energy far lower, and a repulsive centre's field adds to it. Marcus's is (released − λ)²/4λ, for the mean relaxation energy λ, where the two are within twofold. A capture is inverted if it releases more than the final charge's relaxation energy. Light's energies are vertical ones, between the level and that band's edge. They're given where they lie in the gap and both charges keep the carrier on the defect, and don't show that it glows. A width is at half height, for a Gaussian. It takes one vibration along the line for all those in the cell, and so is narrower than they would give wherever soft and stiff ones both take part. A cross-section is for direct capture by many phonons alone, into one final structure, and is the coefficient over √(3kT/m), with the density-of-states mass. It leaves out capture through excited or hydrogen-like states, other vibrations, Auger capture and light, so a real one can be far larger. The carrier is taken to be in its band, though many oxides trap holes by themselves. A host's atom between the sites, with an empty site beside it, has sometimes just swung aside by about 1 Å, with its bonds whole. A small v is a vacancy.", "notes_with_values_in_HSE06_unless_they_name_another_method": ["Some of these results are doubtful; see the notes after them."], "band_gap_eV": {"HSE06": 7.24, "DD-r²SCAN": 8.59, "HISS": 8.21, "r²SCAN": 5.99}, "level_above_valence_band_eV": {"HSE06": 2.34, "DD-r²SCAN": 2.73, "HISS": 2.85, "r²SCAN": 1.13}, "distance_between_the_minima_u½Å": {"HSE06": 6.16, "DD-r²SCAN": 6.26, "HISS": 6.26, "r²SCAN": 6.96}, "longest_move_of_an_atom_Å": {"HSE06": 0.85, "DD-r²SCAN": 0.87, "HISS": 0.87, "r²SCAN": 0.96}, "part_of_each_relaxation_energy_from_ions_beyond_the_cell_eV": 0.31, "states": [{"charge": -2, "net_spin_μB": 0, "structure_in_HSE06": "An 8-fold site of Hf is empty. Of the host's other atoms, these have drawn together: O–O from 2.83 to 1.45 Å.", "relaxation_energy_eV": {"HSE06": 2.55, "DD-r²SCAN": 3.01, "HISS": 3.53, "r²SCAN": 0.77}, "phonon_energy_meV": {"HSE06": 96, "DD-r²SCAN": 97, "HISS": 104, "r²SCAN": 83}, "Huang_Rhys_factor": {"HSE06": 27.0, "DD-r²SCAN": 31.0, "HISS": 34.0, "r²SCAN": 8.8}}, {"charge": -3, "net_spin_μB": 1, "structure_in_HSE06": "An 8-fold site of Hf is empty.", "relaxation_energy_eV": {"HSE06": 4.74, "DD-r²SCAN": 5.23, "HISS": 5.37, "r²SCAN": 4.53}, "phonon_energy_meV": {"HSE06": 32, "DD-r²SCAN": 34, "HISS": 34, "r²SCAN": 40}, "Huang_Rhys_factor": {"HSE06": 140.0, "DD-r²SCAN": 150.0, "HISS": 150.0, "r²SCAN": 110.0}}], "electron_capture": {"reaction": "v_Hf(-2) + e⁻ → v_Hf(-3)", "centre": "repulsive", "energy_released_eV": {"HSE06": 4.91, "DD-r²SCAN": 5.85, "HISS": 5.36, "r²SCAN": 4.87}, "barrier_rests_on_an_extended_curve_in": "DD-r²SCAN", "barrier_on_the_curves_eV": {"HSE06": 0.0, "DD-r²SCAN": 0.04, "HISS": 0.0, "r²SCAN": 0.01}, "Marcus's_barrier_eV": {"HSE06": 0.11, "DD-r²SCAN": 0.18, "HISS": 0.05}, "emitted_light_eV": {"HSE06": 0.17, "DD-r²SCAN": 0.62, "r²SCAN": 0.34}, "absorbed_light_that_frees_the_carrier_eV": {"r²SCAN": 5.64}, "no_cross_section": "No usable electron–phonon coupling was obtained."}, "hole_capture": {"reaction": "v_Hf(-3) + h⁺ → v_Hf(-2)", "centre": "attractive", "energy_released_eV": {"HSE06": 2.34, "DD-r²SCAN": 2.73, "HISS": 2.85, "r²SCAN": 1.13}, "barrier_rests_on_an_extended_curve_in": "r²SCAN", "barrier_on_the_curves_eV": {"HSE06": 0.03, "DD-r²SCAN": 0.06}, "Marcus's_barrier_eV": {"HSE06": 0.12, "DD-r²SCAN": 0.12, "HISS": 0.14}, "emitted_light_eV": {"r²SCAN": 0.36}, "absorbed_light_that_frees_the_carrier_eV": {"HSE06": 7.08, "DD-r²SCAN": 7.96, "r²SCAN": 5.65}, "doubts_on_the_cross_section": "A value over 1.2e-14 cm² passes what s-wave scattering allows at 300 K, so it only shows that the capture is very fast.", "direct_multiphonon_cross_section_at_300_K_cm²": {"HSE06": 3.2e-12, "DD-r²SCAN": 2.4e-12, "HISS": 4.5e-16, "r²SCAN": 2.7e-13}, "its_range_among_the_hybrids_in_decades": 3.9, "in_HSE06": {"coupling_eV_per_u½Å": 0.019, "coupling_taken_at": "v_Hf(-2)", "Sommerfeld_factor_at_300_K": 63.0, "coefficient_at_300_K_cm³_per_s": 2e-05, "cross_section_cm²": {"150 K": 4.8e-12, "450 K": 2.4e-12}, "its_activation_energy_near_300_K_eV": -0.02}}, "agreement_between_methods": {"the_level_lies": {"in the gap's lower half": "HSE06, DD-r²SCAN, HISS and r²SCAN"}, "the_lower_barrier_on_the_curves_is": {"neither, within 0.05 eV or both too high": "HSE06 and DD-r²SCAN", "the electron's": "HISS and r²SCAN"}, "the_electron's_capture_is": {"inverted": "HSE06, DD-r²SCAN and r²SCAN", "not inverted": "HISS"}, "the_hole's_capture_is": {"not inverted": "HSE06, DD-r²SCAN and HISS", "inverted": "r²SCAN"}, "range_of_λ_among_the_hybrids_as_percent_of_its_mean": 20}, "atoms_in_HSE06": {"orbital_that_takes_the_carrier": "By Löwdin's projections at x = 0.5 and one k-point, which can make like atoms differ, it has 42% on O1 (mostly p) and 29% on O5 (mostly p), and 2% on the half of the atoms that is furthest from the defect.", "bonds_and_near_distances_that_change_most_Å_from_-2_to_-3": ["O5–O1 1.445 → 2.943", "Hf2–O1 3.180 → 2.348", "O5–O6 4.162 → 4.680", "O2–O1 3.769 → 4.234", "Hf3–O9 2.537 → 2.115", "O5–Hf1 2.372 → 1.969", "O6–O1 3.094 → 2.692", "Hf2–O9 2.150 → 2.365", "Hf1–O10 2.261 → 2.417"], "shortest_distances_between_a_vacancy's_neighbours_Å": ["O–O 1.45 → 2.94 (2.83 in the perfect crystal)", "O–O 2.61 → 2.66 (2.48 in the perfect crystal)", "O–O 2.60 → 2.68 (2.43 in the perfect crystal)", "O–O 2.67 → 2.67 (2.48 in the perfect crystal)", "O–O 2.68 → 2.67 (2.48 in the perfect crystal)", "O–O 2.67 → 2.68 (2.43 in the perfect crystal)"], "columns": "atom | place at x = 0, in Å from the defect's middle | move to x = 1, in Å | moments at x = 0 and 1, in μB | Bader charges likewise", "nearest_atoms": ["O1 | 1.53 0.40 1.02 | 0.52 -0.39 -0.55 | 0.00 0.82 | -0.81 -0.87", "O2 | -2.17 0.03 0.40 | -0.02 -0.03 -0.02 | 0.00 0.00 | -1.51 -1.51", "O3 | -0.02 2.20 -0.33 | 0.04 -0.02 -0.04 | 0.00 0.01 | -1.49 -1.51", "O4 | 0.01 -2.21 -0.37 | 0.02 0.03 0.00 | 0.00 0.01 | -1.51 -1.51", "O5 | 0.60 1.05 1.92 | -0.57 0.29 0.23 | 0.00 0.01 | -0.87 -1.52", "O6 | 1.34 0.00 -2.04 | 0.02 -0.01 -0.09 | 0.00 0.00 | -1.50 -1.51", "O7 | -1.33 0.00 -2.14 | 0.00 0.00 -0.01 | 0.00 0.00 | -1.52 -1.52", "O8 | -0.04 -1.45 2.19 | 0.07 0.12 -0.04 | 0.00 0.01 | -1.53 -1.52", "Si1 | 3.08 0.09 1.64 | 0.28 -0.09 -0.10 | 0.00 0.04 | 3.29 3.29", "Hf1 | 0.02 3.29 1.39 | -0.03 -0.12 0.04 | 0.00 0.00 | 2.83 2.83", "Hf2 | 3.25 0.00 -1.62 | -0.02 -0.01 0.07 | 0.00 0.01 | 2.83 2.83", "O9 | 4.06 0.01 0.37 | 0.46 -0.01 0.06 | 0.00 0.01 | -1.56 -1.55", "O10 | 0.00 4.59 -0.46 | -0.01 0.02 -0.06 | 0.00 0.00 | -1.53 -1.54", "Hf3 | 6.57 0.00 0.00 | 0.02 0.00 -0.01 | 0.00 0.00 | 2.84 2.84"]}, "curves_in_HSE06": {"columns": "x | Q in u½Å | the cell's energy in eV above its own minimum, of v_Hf(-2) | of v_Hf(-3). Brackets mark a point that the curve leaves out, as one charge's electrons are changing their state there or before it, and a dash one that wasn't obtained.", "points": ["-0.21 | -1.29 | 2.667 | –", "-0.17 | -1.03 | 1.450 | –", "-0.12 | -0.73 | 0.622 | –", "-0.09 | -0.55 | 0.316 | (5.592)", "0.00 | 0.00 | 0.000 | 4.435", "0.12 | 0.77 | 0.337 | 2.671", "0.25 | 1.54 | 0.961 | 1.560", "0.38 | 2.31 | 1.543 | 0.960", "0.50 | 3.08 | 1.943 | 0.626", "0.62 | 3.85 | 2.131 | 0.420", "0.75 | 4.62 | 2.187 | 0.249", "0.88 | 5.39 | 2.203 | 0.072", "1.00 | 6.16 | 2.240 | 0.000", "1.18 | 7.25 | 2.436 | 0.165", "1.33 | 8.22 | (2.858) | 0.628", "1.49 | 9.15 | (3.573) | 1.437", "1.63 | 10.04 | – | 2.649"]}, "host_crystal": {"primitive_cell_Å": ["3.2906 3.2906 2.9854", "-3.2906 -3.2906 2.9854", "3.2906 -3.2906 -2.9854"], "supercell_matrix": [[3, 1, 1], [-1, 0, 2], [-2, -3, -2]], "nearest_image_Å": 13.7, "means_over_directions_in_r²SCAN": {"optical_permittivity": 3.72, "static_permittivity": 11.6, "mean_longitudinal_optical_phonon_meV": 95}, "masses_of_one_band_and_valley_in_HSE06": {"electron": {"density_of_states": 6.1, "harmonic_mean": 2.6}, "hole": {"density_of_states": 3.6, "harmonic_mean": 2.3}}}, "notes_on_the_results": {"notes_with_values_in_HSE06_unless_they_name_another_method": ["At the other charge's structure v_Hf(-2) has a lower electronic state than the one whose values are given: by 0.97 eV in HSE06 (net spin 2 μB), 1.48 eV in DD-r²SCAN (net spin 2 μB), 1.57 eV in HISS (net spin 2 μB) and 0.27 eV in r²SCAN (net spin 2 μB).", "v_Hf(-3) is never the lowest charge (a negative U), by at least 0.19 eV: -2 and -4 are equal at 2.15 eV from the valence band's edge.", "In HSE06, DD-r²SCAN and HISS an atom moves by over 0.6 Å, so one straight vibration describes the change only roughly.", "In r²SCAN v_Hf(-3) has a partly filled level, so its values are less sure.", "In r²SCAN the carrier changes its orbital on the defect between the minima. The curves keep to one orbital, so barriers beyond that change are less sure.", "In r²SCAN a curve has a hump between the minima, so the straight line is a poor path, and its barriers, phonon energies and cross-sections may be far off."]}, "run_times": ["HSE06 relaxation and search for lower electronic states in our DFT code, 3 runs (179 atoms): 30 to 61 s each on one H100.", "HSE06 in our DFT code: both charges' relaxations, the points of both curves, and the searches for lower electronic states (179 atoms): 380 s on one H100.", "HSE06 relaxation of the perfect supercell, and band edges in the primitive cell, in our DFT code (180 atoms): 23 s on one H200.", "HSE06 electron–phonon couplings with the band edges in our DFT code (179 atoms): 120 s on one H100.", "DD-r²SCAN in our DFT code: both charges' relaxations, the points of both curves, and the searches for lower electronic states (179 atoms): 512 s on one H100.", "DD-r²SCAN relaxation of the perfect supercell, and band edges in the primitive cell, in our DFT code (180 atoms): 21 s on one H200.", "HISS in our DFT code: both charges' relaxations, the points of both curves, and the searches for lower electronic states (179 atoms): 417 s on one H100.", "HISS relaxation of the perfect supercell, and band edges in the primitive cell, in our DFT code (180 atoms): 57 s on one H200.", "r²SCAN in our DFT code: both charges' relaxations, the points of both curves, and the searches for lower electronic states (179 atoms): 1,705 s on 32 vCPUs (AMD EPYC).", "r²SCAN relaxation of the perfect supercell, and band edges in the primitive cell, in our DFT code (180 atoms): 29 s on 32 vCPUs (AMD EPYC)."]}